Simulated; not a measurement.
{"material": "amorphous SiO₂/largely crystalline HfO₂ with an oxide layer of 50% Gd and 50% P", "family": "dipole layers between amorphous silica and largely crystalline hafnia", "design": {"dopant": "P", "codopant": "Gd", "share": 50}, "added_cations_1e14_per_cm2": {"Gd": 3.63, "P": 3.63}, "method": "Learned potentials made this structure. NEP89 quenched the two films, and PET-MAD relaxed them, and then, with every mass set to 25 u, melted the middle of the stack at 5000 K, held it at 3200 K for 4.5 ps, cooled it to 1400 K in 9 ps and then to 100 K, and relaxed it. r²SCAN in VASP at 420 eV (PAW, Γ point, dipole correction) then relaxed it for up to 12 steps, towards 0.12 eV/Å. Atoms tagged 0 stayed where the potentials put them, and those tagged 2 moved as one body. A threshold shift is the vacuum step of a blank, which is the same stack with a layer of HfO₂, less this stack's. The learned potential is poor for open 4f shells, so it melted Y in place of Gd, and only the DFT relaxation tells the two apart. There Gd is trivalent, with its 4f electrons held in the core, so their levels are left out of the gap. In trials with P alone, no chain of bonds joined the silica to the hafnia in 3 of 16 cells. The shift of such a cell is that of two separate faces with the oxide between them, and not of a bonded gate stack. Our DFT code has no PAW file of Eu, Gd or Yb with 4f in the core, so VASP calculated these cells. The undoped ones are our DFT code's.", "check_against_measurements": "This method missed its check: for six elements, differences between mean shifts were 0.32 V off, where 0.25 was allowed and predicting no change gives 0.44. That supports a large change's direction, and not its size. The other quantities are unchecked. Measured with Gd alone, in other stacks: about −0.35 V from a cap of unknown dose, though +0.11 V without the gate's silicon overlayer (Caraveo-Frescas et al., Applied Physics Letters, 2012). No measured shift was compared for P.", "limits": "There is no silicon channel, gate metal or fixed charge, and the layer was put at the interface by hand. The potentials have no explicit long-range electrostatics. PET-MAD's energies favour large dipoles more than r²SCAN's do, so it probably exaggerates differences between layers. The slab's free faces can set its gap. The melt's height is fixed by an assumed volume for each oxide, which the added thickness mostly repeats.", "note": "This is one small glass. Its step scatters from glass to glass by 0.6 to 1.2 V, depending on the layer, so only the mean of many is a prediction. A state's shares are of its weight inside VASP's PAW spheres, and another division would give other shares.", "zero_of_the_shifts": "The blank only adds HfO₂ to HfO₂, which should shift nothing, yet its vacuum step lies 0.26 ± 0.05 V from that of the stack with no layer, for an unknown cause. So the zero of these shifts is unsure by about that much, and those from the blank were mostly more negative than the measured ones.", "threshold_shift_of_all_cells_V": {"mean": -0.364, "standard_error": 0.089, "cells": 127, "mean_from_the_stack_with_no_layer": -0.092}, "r2SCAN": {"vacuum_step_hafnia_less_silica_eV": -2.23, "slab_gap_eV": 3.768, "highest_filled_state_shares": {"O": 0.97, "Si": 0.01, "Hf": 0.0, "Gd": 0.02, "P": 0.0}, "lowest_empty_state_shares": {"O": 0.17, "Si": 0.0, "Hf": 0.83, "Gd": 0.0, "P": 0.0}, "threshold_shift_V": 1.232, "largest_force_left_eV_per_angstrom": 0.194, "dopants": {"Gd": {"effective_coordination_number": 5.43, "oxygen_bond_angstrom": 2.273, "share_of_its_oxygens_on_Si": 0.42, "share_of_its_oxygens_on_Hf": 0.47}, "P": {"effective_coordination_number": 3.91, "oxygen_bond_angstrom": 1.543, "share_of_its_oxygens_on_Si": 0.06, "share_of_its_oxygens_on_Hf": 0.75}}, "Si_O_Si_bridges": 43, "oxygens_on_one_Si": 10, "O_O_bonds": 0}, "structure_from_the_learned_potentials": {"cell_angstrom": [10.5, 10.5, 30.0], "elements": "O O Si Si Si Si O Si O O O Si O O O O O O O O Si Si Si Si O O O O O O O Si O O O O O O Si O Si O O O Si Si Si Si O O Si Si Si O O O Si O O O O O O Si Si Si O O O O O O Hf O O O Hf O Hf O O Hf Hf O Hf O O O O Hf O Hf Hf O O O O O O O O O O O O O O O O Hf O O Hf Hf O Hf O O O O Hf Hf Hf O Hf Hf Hf Hf O O O O O O Hf O O O O Hf Hf O O Hf Gd P O O P O Gd Gd O O O O O O O P O O Gd O O O P O", "tags": "010000111110011101010010010000100010011011011011111011111011000100110000112111222221222122211122112221212111111212222112121212211211222112112121111111111111111111111111", "positions_angstrom": [[1.488, 1.186, 7.157], [3.639, 1.47, 10.121], [5.208, 3.607, 6.501], [2.001, 6.512, 8.722], [0.108, 1.765, 7.852], [2.524, 10.424, 6.931], [8.766, 2.601, 11.116], [5.932, 1.898, 15.059], [3.873, 3.347, 11.93], [3.046, 0.985, 12.764], [6.121, 2.954, 13.838], [10.142, 4.735, 8.151], [2.964, 9.984, 8.45], [8.846, 7.812, 10.675], [4.551, 9.59, 10.524], [6.842, 0.562, 15.14], [0.076, 7.246, 5.358], [8.018, 7.13, 15.966], [6.92, 10.474, 6.37], [8.798, 7.088, 13.344], [5.449, 0.636, 6.704], [6.545, 5.991, 6.643], [4.096, 4.924, 11.689], [3.738, 6.014, 6.366], [5.057, 3.62, 8.118], [6.691, 3.907, 10.158], [7.717, 6.801, 5.887], [5.443, 2.107, 6.024], [2.614, 6.814, 5.533], [1.752, 9.341, 5.999], [2.194, 7.203, 10.139], [5.653, 4.68, 9.181], [9.348, 0.839, 7.342], [1.266, 7.563, 7.726], [6.96, 9.413, 11.21], [9.539, 5.99, 7.331], [3.376, 6.123, 7.951], [1.818, 8.339, 12.536], [8.246, 4.026, 10.578], [9.103, 8.836, 6.472], [5.551, 9.938, 11.791], [0.194, 1.774, 9.469], [10.342, 3.314, 7.371], [9.2, 10.471, 10.539], [5.863, 4.563, 13.922], [9.23, 7.217, 6.287], [3.963, 1.738, 11.709], [8.487, 6.277, 14.702], [4.501, 5.254, 10.162], [9.083, 4.452, 9.295], [9.872, 1.413, 10.849], [4.172, 0.146, 9.329], [1.796, 6.988, 11.707], [7.254, 5.146, 14.507], [8.399, 5.268, 11.618], [0.286, 6.348, 11.744], [9.208, 6.671, 11.794], [7.96, 9.428, 8.567], [0.238, 1.201, 12.15], [5.476, 1.072, 11.927], [6.523, 4.466, 6.075], [3.907, 4.44, 5.938], [3.986, 0.092, 6.184], [8.212, 9.266, 10.197], [1.427, 7.761, 6.109], [8.323, 10.082, 7.14], [5.422, 5.296, 12.59], [2.85, 5.812, 12.19], [5.176, 6.732, 6.176], [1.083, 5.178, 8.762], [6.45, 5.825, 8.293], [5.37, 0.556, 8.323], [7.88, 1.889, 20.472], [5.202, 6.964, 16.061], [7.719, 4.492, 22.82], [5.281, 5.749, 20.764], [5.128, 9.713, 15.243], [9.516, 3.386, 20.665], [7.72, 8.273, 24.199], [0.724, 7.026, 22.618], [4.219, 4.498, 22.83], [5.97, 5.608, 23.103], [4.218, 8.276, 24.205], [10.226, 8.555, 20.322], [5.97, 0.364, 23.112], [0.719, 4.497, 22.829], [9.469, 1.727, 24.592], [6.059, 0.957, 20.951], [2.468, 1.732, 24.599], [4.219, 3.028, 24.223], [5.97, 1.729, 24.589], [8.129, 8.145, 20.498], [1.039, 6.884, 20.394], [9.153, 1.772, 16.295], [2.47, 9.424, 24.636], [2.469, 4.176, 24.642], [4.723, 2.858, 18.939], [9.718, 3.853, 17.828], [9.466, 4.172, 24.641], [0.722, 9.751, 22.819], [4.212, 1.778, 22.636], [5.859, 8.225, 20.731], [2.468, 6.981, 24.583], [3.562, 9.448, 16.577], [7.718, 1.774, 22.634], [7.086, 5.137, 17.644], [9.613, 6.062, 21.024], [7.869, 1.273, 18.629], [7.738, 6.606, 19.412], [6.888, 7.404, 17.551], [6.36, 9.248, 16.729], [4.207, 7.027, 22.619], [7.996, 0.072, 17.059], [0.721, 8.274, 24.204], [5.971, 9.42, 24.631], [2.469, 0.37, 23.117], [7.719, 9.747, 22.813], [1.895, 5.188, 20.943], [1.644, 3.466, 16.685], [4.218, 9.751, 22.82], [0.634, 10.38, 19.927], [0.719, 3.027, 24.224], [4.153, 1.397, 20.375], [9.47, 6.977, 24.571], [1.062, 3.26, 20.983], [9.469, 5.608, 23.103], [2.469, 5.614, 23.108], [8.945, 4.905, 19.436], [4.456, 1.197, 15.257], [5.972, 4.174, 24.642], [2.013, 9.373, 18.621], [2.357, 0.272, 20.944], [5.968, 6.98, 24.57], [0.721, 1.779, 22.637], [7.719, 3.025, 24.22], [2.882, 2.845, 20.681], [9.39, 0.484, 20.965], [9.468, 9.417, 24.629], [6.115, 2.782, 16.395], [5.636, 4.665, 19.0], [9.471, 0.364, 23.112], [7.895, 8.945, 18.649], [7.718, 7.02, 22.616], [0.343, 2.099, 17.371], [3.756, 2.728, 16.922], [0.057, 9.389, 16.37], [9.131, 9.453, 15.806], [2.76, 6.242, 15.837], [3.036, 10.173, 17.822], [4.6, 4.746, 14.99], [8.147, 3.731, 16.292], [1.395, 10.322, 13.211], [0.296, 6.007, 18.792], [9.639, 5.265, 15.263], [7.187, 3.784, 19.92], [0.979, 10.174, 15.445], [4.205, 0.121, 18.72], [3.304, 7.461, 20.259], [0.654, 1.876, 19.358], [4.812, 7.202, 20.247], [4.229, 4.936, 17.358], [5.173, 6.921, 18.718], [0.787, 5.676, 16.681], [2.361, 1.03, 17.387], [10.308, 10.329, 17.717], [5.238, 9.31, 13.285], [4.183, 5.838, 16.081], [0.473, 7.971, 16.666]]}, "structure_after_r2SCAN": {"cell_angstrom": [10.5, 10.5, 30.0], "elements": "O O Si Si Si Si O Si O O O Si O O O O O O O O Si Si Si Si O O O O O O O Si O O O O O O Si O Si O O O Si Si Si Si O O Si Si Si O O O Si O O O O O O Si Si Si O O O O O O Hf O O O Hf O Hf O O Hf Hf O Hf O O O O Hf O Hf Hf O O O O O O O O O O O O O O O O Hf O O Hf Hf O Hf O O O O Hf Hf Hf O Hf Hf Hf Hf O O O O O O Hf O O O O Hf Hf O O Hf Gd P O O P O Gd Gd O O O O O O O P O O Gd O O O P O", "tags": "010000111110011101010010010000100010011011011011111011111011000100110000112111222221222122211122112221212111111212222112121212211211222112112121111111111111111111111111", "positions_angstrom": [[1.488, 1.186, 7.157], [3.683, 1.483, 10.14], [5.208, 3.607, 6.501], [2.001, 6.512, 8.722], [0.108, 1.765, 7.852], [2.524, 10.424, 6.931], [8.762, 2.578, 11.09], [6.371, 2.197, 14.788], [4.08, 3.373, 11.993], [3.198, 0.986, 12.759], [6.519, 3.328, 13.636], [10.142, 4.735, 8.151], [2.964, 9.984, 8.45], [8.924, 7.761, 10.453], [4.618, 9.605, 10.515], [7.257, 0.849, 14.786], [0.076, 7.246, 5.358], [8.408, 7.616, 15.711], [6.92, 10.474, 6.37], [8.97, 7.379, 13.068], [5.449, 0.636, 6.704], [6.545, 5.991, 6.643], [4.166, 4.957, 11.688], [3.738, 6.014, 6.366], [5.057, 3.62, 8.118], [6.69, 3.924, 10.177], [7.717, 6.801, 5.887], [5.443, 2.107, 6.024], [2.614, 6.814, 5.533], [1.752, 9.341, 5.999], [2.266, 7.202, 10.132], [5.653, 4.68, 9.181], [9.348, 0.839, 7.342], [1.266, 7.563, 7.726], [7.067, 9.393, 11.178], [9.539, 5.99, 7.331], [3.376, 6.123, 7.951], [1.805, 8.237, 12.56], [8.251, 4.017, 10.578], [9.103, 8.836, 6.472], [5.674, 9.964, 11.724], [0.206, 1.785, 9.462], [10.342, 3.314, 7.371], [9.311, 10.43, 10.549], [6.167, 4.913, 13.78], [9.23, 7.217, 6.287], [4.093, 1.771, 11.703], [8.776, 6.669, 14.49], [4.484, 5.244, 10.14], [9.086, 4.461, 9.302], [9.907, 1.418, 10.842], [4.172, 0.146, 9.329], [1.827, 6.924, 11.674], [7.519, 5.571, 14.363], [8.425, 5.281, 11.615], [0.335, 6.255, 11.587], [9.286, 6.676, 11.61], [7.96, 9.428, 8.567], [0.303, 1.275, 12.131], [5.613, 1.106, 11.868], [6.523, 4.466, 6.075], [3.907, 4.44, 5.938], [3.986, 0.092, 6.184], [8.299, 9.255, 10.149], [1.427, 7.761, 6.109], [8.323, 10.082, 7.14], [5.486, 5.539, 12.498], [2.855, 5.744, 12.192], [5.176, 6.732, 6.176], [1.083, 5.178, 8.762], [6.45, 5.825, 8.293], [5.37, 0.556, 8.323], [8.429, 2.477, 20.197], [5.669, 7.372, 15.876], [8.316, 5.098, 22.526], [5.928, 6.364, 20.58], [5.49, 10.062, 15.071], [10.065, 3.886, 20.37], [8.316, 8.878, 23.905], [1.321, 7.632, 22.323], [4.816, 5.103, 22.535], [6.567, 6.214, 22.809], [4.814, 8.881, 23.911], [10.748, 9.083, 20.067], [6.566, 0.97, 22.818], [1.316, 5.102, 22.535], [10.066, 2.332, 24.298], [6.626, 1.508, 20.686], [3.065, 2.337, 24.305], [4.816, 3.633, 23.929], [6.566, 2.334, 24.295], [8.638, 8.881, 20.201], [1.55, 7.413, 20.106], [9.655, 2.198, 16.032], [3.066, 10.03, 24.342], [3.066, 4.782, 24.348], [5.282, 3.407, 18.76], [10.181, 4.328, 17.587], [10.062, 4.778, 24.347], [1.319, 10.356, 22.525], [4.808, 2.384, 22.342], [6.443, 8.839, 20.472], [3.064, 7.587, 24.288], [3.982, 9.84, 16.416], [8.314, 2.38, 22.34], [7.577, 5.633, 17.493], [10.28, 6.48, 20.766], [8.398, 1.913, 18.346], [8.447, 7.274, 19.131], [7.396, 7.946, 17.344], [6.745, 9.732, 16.575], [4.804, 7.632, 22.325], [8.338, 0.639, 16.816], [1.318, 8.88, 23.91], [6.568, 10.026, 24.337], [3.066, 0.976, 22.823], [8.316, 10.352, 22.519], [2.557, 5.82, 20.704], [2.114, 3.925, 16.486], [4.814, 10.357, 22.525], [1.186, 10.943, 19.742], [1.316, 3.633, 23.93], [4.709, 1.96, 20.131], [10.067, 7.582, 24.277], [1.616, 3.932, 20.677], [10.066, 6.213, 22.809], [3.066, 6.22, 22.814], [9.467, 5.44, 19.191], [4.884, 1.558, 15.032], [6.569, 4.779, 24.348], [2.532, 9.912, 18.471], [2.964, 0.831, 20.689], [6.564, 7.585, 24.276], [1.318, 2.384, 22.342], [8.316, 3.631, 23.926], [3.398, 3.38, 20.479], [9.906, 1.016, 20.686], [10.065, 10.023, 24.335], [6.65, 2.97, 16.194], [6.144, 5.222, 18.841], [10.068, 0.97, 22.818], [8.328, 9.63, 18.415], [8.314, 7.626, 22.321], [0.812, 2.571, 17.152], [4.262, 3.16, 16.738], [0.444, 9.81, 16.358], [9.518, 9.915, 15.796], [3.235, 6.701, 15.654], [3.47, 10.694, 17.571], [5.018, 5.045, 14.987], [8.579, 4.132, 16.084], [1.492, 10.318, 13.108], [0.896, 6.356, 18.581], [9.972, 5.695, 15.013], [7.711, 4.375, 19.764], [1.376, 10.443, 15.35], [4.645, 0.824, 18.36], [3.9, 8.063, 20.017], [1.24, 2.403, 19.123], [5.39, 7.795, 20.055], [4.656, 5.451, 17.286], [5.757, 7.448, 18.533], [1.213, 6.083, 16.404], [2.747, 1.468, 17.026], [10.815, 10.839, 17.621], [5.419, 9.362, 13.229], [4.632, 6.273, 15.965], [0.784, 8.391, 16.721]]}, "run_times": ["melt and quench of 2 cells with the learned potential PET-MAD, 64 runs (168 atoms): 2,026 to 5,715 s each on 4 vCPUs (AMD EPYC, Intel Xeon).", "r²SCAN relaxation in VASP, 127 runs (168 atoms): 1,042 to 12,945 s each on 16 vCPUs (AMD EPYC, Intel Xeon).", "HSE06 single point in VASP, 4 runs (168 atoms): 2,112 to 3,821 s each on 16 vCPUs (AMD EPYC)."]}